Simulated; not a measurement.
{"material": "amorphous SiO₂/largely crystalline HfO₂ with an oxide layer of 50% B and 50% Zr", "family": "dipole layers between amorphous silica and largely crystalline hafnia", "design": {"dopant": "B", "codopant": "Zr", "share": 50}, "added_cations_1e14_per_cm2": {"B": 3.63, "Zr": 3.63}, "method": "Learned potentials made this structure. NEP89 quenched the two films, and PET-MAD relaxed them, and then, with every mass set to 25 u, melted the middle of the stack at 5000 K, held it at 3200 K for 4.5 ps, cooled it to 1400 K in 9 ps and then to 100 K, and relaxed it. r²SCAN at 500 eV (PAW, Γ point, dipole correction) then relaxed it for up to 12 steps, towards 0.12 eV/Å. Atoms tagged 0 stayed where the potentials put them, and those tagged 2 moved as one body. The undoped stacks' and crystalline oxides' values were calculated beforehand in the DFT code, with the same PAW files. A threshold shift is the vacuum step of a blank, which is the same stack with a layer of HfO₂, less this stack's.", "check_against_measurements": "This method missed its check: for six elements, differences between mean shifts were 0.32 V off, where 0.25 was allowed and predicting no change gives 0.44. That supports a large change's direction, and not its size. The other quantities are unchecked. No measured shift was compared for B. No measured shift was compared for Zr.", "limits": "There is no silicon channel, gate metal or fixed charge, and the layer was put at the interface by hand. The potentials have no explicit long-range electrostatics. PET-MAD's energies favour large dipoles more than r²SCAN's do, so it probably exaggerates differences between layers. The slab's free faces can set its gap. The melt's height is fixed by an assumed volume for each oxide, which the added thickness mostly repeats.", "note": "This is one small glass. Its step scatters from glass to glass by 0.6 to 1.2 V, depending on the layer, so only the mean of many is a prediction. A state's shares are as the DFT code divides it among the atoms, and another division would give other shares.", "zero_of_the_shifts": "The blank only adds HfO₂ to HfO₂, which should shift nothing, yet its vacuum step lies 0.26 ± 0.05 V from that of the stack with no layer, for an unknown cause. So the zero of these shifts is unsure by about that much, and those from the blank were mostly more negative than the measured ones. This layer's mean shift is negative from the blank and positive from the stack with no layer, so the calculation doesn't show which way it moves a threshold.", "threshold_shift_of_all_cells_V": {"mean": -0.126, "standard_error": 0.064, "cells": 127, "mean_from_the_stack_with_no_layer": 0.138}, "r2SCAN": {"vacuum_step_hafnia_less_silica_eV": -1.139, "slab_gap_eV": 4.232, "highest_filled_state_shares": {"O": 0.95, "Si": 0.0, "Hf": 0.05, "Zr": 0.0, "B": 0.0}, "lowest_empty_state_shares": {"O": 0.35, "Si": 0.0, "Hf": 0.32, "Zr": 0.31, "B": 0.02}, "threshold_shift_V": 0.173, "largest_force_left_eV_per_angstrom": 0.16, "dopants": {"B": {"effective_coordination_number": 2.96, "oxygen_bond_angstrom": 1.367, "share_of_its_oxygens_on_Si": 0.08, "share_of_its_oxygens_on_Hf": 0.83}, "Zr": {"effective_coordination_number": 4.85, "oxygen_bond_angstrom": 2.049, "share_of_its_oxygens_on_Si": 0.18, "share_of_its_oxygens_on_Hf": 0.71}}, "Si_O_Si_bridges": 44, "oxygens_on_one_Si": 8, "O_O_bonds": 0}, "HSE06_on_that_structure": {"vacuum_step_hafnia_less_silica_eV": -1.23, "slab_gap_eV": 5.357}, "structure_from_the_learned_potentials": {"cell_angstrom": [10.5, 10.5, 29.0], "elements": "O Si Si Si O O O Si O O O O O O O Si O O Si Si O O Si O O Si O O Si O Si O Si O Si O O O Si O O O O O Si Si O O O Si O O O O Si O O Si O O O O O Si O Si O Si Si Si O O O O Hf O O O Hf Hf O Hf O Hf Hf O O Hf O O O O Hf O O O O Hf Hf O O O Hf O O Hf O O O O Hf O Hf Hf O O Hf Hf Hf O O O O O O O O O Hf O O Hf Hf Hf Hf O O O O Hf O O O O O O Zr O B O B O O O Zr Zr O Zr B O O O O O B O", "tags": "0001010110010101001110110111000101111000000100001001010101111010110001011212121111122222121211121222222211212221121212112122121111212212112221111111111111111111111111", "positions_angstrom": [[7.743, 0.365, 5.59], [9.655, 6.299, 8.209], [7.18, 1.645, 6.465], [8.264, 5.566, 10.837], [1.966, 5.513, 5.792], [2.828, 3.99, 9.711], [10.245, 7.582, 7.424], [2.043, 9.44, 10.37], [0.633, 10.274, 10.678], [6.762, 8.245, 5.396], [7.498, 1.3, 8.043], [4.849, 1.01, 12.617], [8.402, 5.485, 7.558], [7.103, 10.32, 12.695], [0.429, 5.288, 8.131], [6.395, 1.316, 12.563], [3.124, 0.401, 6.817], [3.268, 7.054, 7.555], [2.524, 6.618, 11.945], [2.108, 3.626, 11.087], [6.686, 5.94, 10.942], [9.973, 4.476, 5.839], [5.351, 6.813, 11.07], [5.812, 8.311, 11.478], [5.882, 6.712, 7.383], [8.332, 5.648, 14.016], [6.225, 9.84, 18.132], [7.279, 9.941, 10.094], [1.796, 0.036, 7.687], [5.55, 1.588, 6.266], [4.544, 6.226, 8.141], [2.133, 7.908, 10.973], [3.195, 3.532, 8.233], [9.149, 6.491, 9.784], [8.41, 2.621, 10.869], [4.281, 0.357, 16.093], [2.865, 2.176, 16.047], [1.057, 1.199, 8.581], [6.973, 10.341, 8.592], [4.412, 6.795, 5.256], [4.245, 4.676, 7.759], [9.366, 8.758, 5.405], [4.045, 2.17, 8.342], [4.143, 6.398, 12.078], [7.913, 9.271, 5.985], [8.308, 4.665, 6.161], [7.144, 5.593, 5.358], [2.264, 9.379, 8.732], [8.31, 4.076, 10.178], [2.872, 6.86, 5.977], [5.365, 10.351, 8.234], [4.615, 6.689, 9.656], [7.734, 9.245, 7.634], [0.877, 2.624, 10.763], [6.051, 6.814, 5.771], [9.244, 1.524, 10.001], [7.751, 3.126, 6.135], [7.173, 9.178, 11.498], [6.859, 2.175, 13.837], [3.113, 10.496, 11.03], [8.492, 8.427, 12.001], [1.903, 3.441, 7.221], [6.756, 5.588, 14.445], [0.908, 4.65, 6.698], [1.834, 5.141, 11.676], [3.288, 1.059, 12.267], [0.64, 10.018, 6.716], [0.274, 8.526, 6.224], [4.538, 0.976, 7.384], [0.336, 1.27, 10.03], [1.712, 7.989, 5.587], [6.911, 2.021, 11.188], [8.926, 7.094, 14.507], [2.392, 5.834, 21.922], [0.345, 2.458, 19.516], [10.365, 2.339, 21.716], [4.739, 2.414, 17.367], [2.393, 9.335, 21.925], [2.805, 3.68, 17.721], [0.425, 5.813, 19.544], [3.142, 10.264, 18.668], [7.582, 5.802, 19.115], [1.241, 4.09, 20.202], [3.859, 9.333, 23.322], [6.523, 0.59, 22.221], [7.638, 2.342, 21.923], [5.111, 5.84, 21.738], [6.523, 7.588, 22.221], [0.426, 6.447, 17.638], [5.154, 0.587, 23.695], [8.379, 10.092, 19.044], [7.969, 4.09, 23.739], [4.474, 9.211, 17.471], [0.719, 3.619, 17.628], [8.284, 5.967, 17.099], [7.636, 9.34, 21.926], [9.554, 0.635, 13.896], [3.859, 2.333, 23.323], [9.116, 2.339, 23.303], [10.408, 7.589, 23.67], [7.967, 0.591, 23.738], [10.364, 5.838, 21.716], [3.858, 5.834, 23.32], [5.11, 9.339, 21.739], [1.036, 0.388, 19.884], [9.989, 8.917, 19.676], [2.711, 7.583, 23.739], [9.342, 1.922, 18.429], [2.711, 4.084, 23.738], [5.154, 7.585, 23.696], [1.279, 0.584, 22.204], [5.258, 7.835, 16.09], [8.77, 2.434, 14.101], [1.279, 4.084, 22.201], [10.344, 9.014, 17.716], [2.71, 0.583, 23.744], [4.545, 6.005, 19.603], [9.116, 5.838, 23.303], [5.886, 2.777, 19.088], [4.182, 3.952, 19.265], [10.409, 4.085, 23.671], [1.078, 7.674, 20.101], [10.406, 0.588, 23.671], [5.154, 4.087, 23.697], [2.458, 5.577, 18.669], [5.112, 2.34, 21.74], [0.643, 0.653, 16.378], [9.057, 4.399, 14.885], [2.235, 0.119, 15.419], [3.808, 7.577, 18.452], [2.393, 2.332, 21.925], [2.346, 6.869, 17.032], [1.278, 7.585, 22.201], [9.114, 9.338, 23.303], [9.088, 3.754, 17.188], [7.638, 5.839, 21.924], [0.64, 8.87, 14.05], [6.29, 7.129, 20.021], [7.969, 7.588, 23.738], [6.523, 4.089, 22.222], [10.364, 9.338, 21.716], [7.22, 3.538, 17.841], [6.535, 0.937, 19.849], [9.306, 4.54, 19.2], [5.776, 5.734, 17.994], [8.718, 2.06, 16.094], [5.547, 5.983, 16.024], [0.909, 6.992, 15.436], [1.197, 7.637, 14.26], [9.066, 7.188, 19.528], [4.063, 1.659, 16.469], [2.684, 8.806, 16.29], [8.633, 9.285, 15.792], [3.028, 2.658, 12.012], [9.558, 7.445, 16.48], [9.354, 0.319, 17.012], [2.271, 1.97, 18.828], [9.153, 9.257, 13.75], [7.03, 10.423, 19.041], [8.699, 5.556, 12.422], [2.066, 7.026, 13.433], [9.178, 2.855, 12.252], [3.523, 5.324, 16.31], [2.435, 0.544, 13.53], [2.241, 0.612, 19.1], [6.546, 4.332, 20.162]]}, "structure_after_r2SCAN": {"cell_angstrom": [10.5, 10.5, 29.0], "elements": "O Si Si Si O O O Si O O O O O O O Si O O Si Si O O Si O O Si O O Si O Si O Si O Si O O O Si O O O O O Si Si O O O Si O O O O Si O O Si O O O O O Si O Si O Si Si Si O O O O Hf O O O Hf Hf O Hf O Hf Hf O O Hf O O O O Hf O O O O Hf Hf O O O Hf O O Hf O O O O Hf O Hf Hf O O Hf Hf Hf O O O O O O O O O Hf O O Hf Hf Hf Hf O O O O Hf O O O O O O Zr O B O B O O O Zr Zr O Zr B O O O O O B O", "tags": "0001010110010101001110110111000101111000000100001001010101111010110001011212121111122222121211121222222211212221121212112122121111212212112221111111111111111111111111", "positions_angstrom": [[7.743, 0.365, 5.59], [9.655, 6.299, 8.209], [7.18, 1.645, 6.465], [8.369, 5.638, 10.88], [1.966, 5.513, 5.792], [2.844, 3.994, 9.71], [10.245, 7.582, 7.424], [2.085, 9.443, 10.383], [0.675, 10.276, 10.686], [6.762, 8.245, 5.396], [7.498, 1.3, 8.043], [4.954, 1.098, 12.568], [8.402, 5.485, 7.558], [7.154, 10.36, 12.699], [0.429, 5.288, 8.131], [6.504, 1.374, 12.601], [3.124, 0.401, 6.817], [3.268, 7.054, 7.555], [2.612, 6.602, 11.93], [2.146, 3.63, 11.096], [6.785, 5.975, 11.013], [9.973, 4.476, 5.839], [5.429, 6.823, 11.066], [5.836, 8.335, 11.487], [5.882, 6.712, 7.383], [8.659, 5.761, 14.052], [6.84, 10.32, 18.058], [7.289, 9.966, 10.099], [1.796, 0.036, 7.687], [5.55, 1.588, 6.266], [4.544, 6.226, 8.141], [2.218, 7.909, 10.976], [3.195, 3.532, 8.233], [9.191, 6.55, 9.774], [8.517, 2.696, 10.926], [4.876, 0.786, 16.181], [3.383, 2.556, 16.07], [1.057, 1.199, 8.581], [6.973, 10.341, 8.592], [4.412, 6.795, 5.256], [4.245, 4.676, 7.759], [9.366, 8.758, 5.405], [4.045, 2.17, 8.342], [4.225, 6.352, 12.042], [7.913, 9.271, 5.985], [8.308, 4.665, 6.161], [7.144, 5.593, 5.358], [2.264, 9.379, 8.732], [8.426, 4.146, 10.222], [2.872, 6.86, 5.977], [5.365, 10.351, 8.234], [4.703, 6.692, 9.646], [7.734, 9.245, 7.634], [0.931, 2.616, 10.768], [6.051, 6.814, 5.771], [9.285, 1.556, 10.051], [7.751, 3.126, 6.135], [7.197, 9.211, 11.518], [6.99, 2.179, 13.908], [3.15, 10.502, 11.065], [8.502, 8.437, 12.02], [1.903, 3.441, 7.221], [7.089, 5.775, 14.509], [0.908, 4.65, 6.698], [1.879, 5.143, 11.679], [3.387, 1.085, 12.27], [0.64, 10.018, 6.716], [0.274, 8.526, 6.224], [4.538, 0.976, 7.384], [0.372, 1.27, 10.045], [1.712, 7.989, 5.587], [7.02, 2.116, 11.252], [9.324, 7.166, 14.576], [3.0, 6.111, 21.952], [0.843, 2.752, 19.567], [10.974, 2.615, 21.746], [5.212, 2.885, 17.424], [3.001, 9.611, 21.955], [3.286, 4.061, 17.829], [0.964, 6.061, 19.548], [3.762, 10.633, 18.742], [8.146, 6.02, 19.164], [1.837, 4.362, 20.215], [4.467, 9.61, 23.352], [7.131, 0.867, 22.25], [8.246, 2.618, 21.953], [5.719, 6.116, 21.768], [7.131, 7.865, 22.251], [0.961, 6.718, 17.636], [5.762, 0.864, 23.725], [8.926, 10.342, 19.133], [8.577, 4.367, 23.769], [5.077, 9.568, 17.499], [1.211, 3.963, 17.677], [8.833, 6.095, 17.154], [8.244, 9.616, 21.956], [9.662, 0.7, 13.841], [4.467, 2.609, 23.352], [9.724, 2.615, 23.333], [11.016, 7.865, 23.7], [8.576, 0.868, 23.768], [10.972, 6.114, 21.745], [4.466, 6.11, 23.35], [5.718, 9.615, 21.769], [1.628, 0.685, 19.941], [10.54, 9.162, 19.729], [3.319, 7.859, 23.769], [9.934, 2.121, 18.413], [3.319, 4.36, 23.768], [5.762, 7.861, 23.726], [1.887, 0.86, 22.233], [5.878, 8.183, 16.158], [8.906, 2.487, 14.135], [1.887, 4.36, 22.231], [10.874, 9.258, 17.776], [3.318, 0.86, 23.773], [5.09, 6.338, 19.651], [9.724, 6.114, 23.333], [6.35, 3.05, 19.193], [4.682, 4.295, 19.394], [11.017, 4.362, 23.701], [1.632, 7.928, 20.122], [11.014, 0.865, 23.701], [5.762, 4.364, 23.727], [2.998, 5.954, 18.72], [5.72, 2.617, 21.77], [1.107, 0.856, 16.34], [9.345, 4.478, 14.868], [2.815, 0.538, 15.546], [4.393, 7.931, 18.484], [3.002, 2.609, 21.955], [2.834, 7.301, 17.094], [1.886, 7.861, 22.231], [9.723, 9.614, 23.333], [9.556, 3.912, 17.2], [8.246, 6.115, 21.954], [0.739, 8.84, 13.57], [6.877, 7.401, 20.039], [8.577, 7.865, 23.767], [7.131, 4.366, 22.251], [10.972, 9.615, 21.746], [7.738, 3.685, 17.937], [7.099, 1.216, 19.939], [9.846, 4.73, 19.281], [6.305, 5.967, 18.055], [9.167, 2.206, 16.117], [5.989, 6.301, 16.106], [1.372, 7.598, 15.491], [1.434, 7.825, 14.126], [9.627, 7.42, 19.541], [4.598, 2.082, 16.525], [3.296, 9.215, 16.362], [9.118, 9.417, 15.842], [3.069, 2.67, 12.021], [10.02, 7.653, 16.525], [9.835, 0.485, 17.034], [2.768, 2.29, 18.826], [9.329, 9.301, 13.694], [7.609, 10.759, 19.082], [8.898, 5.667, 12.434], [2.234, 6.976, 13.448], [9.295, 2.961, 12.296], [3.969, 5.756, 16.355], [2.653, 0.593, 13.621], [2.806, 0.942, 19.148], [7.112, 4.575, 20.208]]}, "run_times": ["melt and quench of 2 cells with the learned potential PET-MAD, 64 runs (166 atoms): 2,030 to 6,661 s each on 4 vCPUs (AMD EPYC, Intel Xeon).", "r²SCAN relaxation, 127 runs (166 atoms): 93 to 760 s each on 16 vCPUs (AMD EPYC, Intel Xeon).", "HSE06 single point, 4 runs (166 atoms): 392 to 608 s each on 16 vCPUs (AMD EPYC)."]}